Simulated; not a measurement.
{"step": "Ru(acac)(CO)* → Ru(CO)* + acac*", "abbreviations": {"acac": "acetylacetonate, C5H7O2"}, "face": "RuAl(100)", "about": "Part of a network of reactions for the thermal atomic layer deposition of RuAl on itself. The slab was cut from the crystal at rev-vdW-DF2's lattice (a = 2.993 Å), and is 8.8 Å thick, with its lowest 57% of atoms held and Al outermost. In rev-vdW-DF2 it had the lowest surface energy of 8 endings of 5 low-index faces that aren't polar, each in its smallest cell, at chemical potentials midway between those of the film's equilibria with its two neighbouring solids. In rev-vdW-DF2's tests of this slab with Cl, CO and an adatom, a finer k-mesh than the energies' moved an energy of adsorption by up to 0.02 eV (0.9%), a wider cell (where the site was the same) by 0.02 eV (0.9%), and more held layers by 0.02 eV (1.2%), where the percentages are of those energies' mean size.", "method": "Plane-wave PAW DFT in our DFT code. rev-vdW-DF2 made the structures and vibrations, from starts that learned potentials proposed, and r²SCAN+rVV10, optB88-vdW and RPBE are single points on those structures. optB88-vdW is close kin to rev-vdW-DF2, so their agreement shows little, and RPBE has no dispersion, so it binds large fragments too weakly. A star marks what is adsorbed. Each fragment is alone in its cell on a clean face, where a film that grows is crowded and rough. Energies are electronic, with no zero-point energy unless they say so. The slab is Al72Ru54, with its lowest 72 atoms held, in a cell of 1.61 nm² by 27.5 Å, with a dipole correction. Its k-mesh is 2×2 shifted for structures and 3×3 for energies, which are extrapolated from a Gaussian smearing of 0.2 eV. Each energy had a search for lower electronic states. rev-vdW-DF2's also tested for a magnet, and the other methods have spin only where it found one. Wavenumbers are with the slab held still, so by the reduced mass the stretch of a bond to one of its atoms is too low, by up to about half where that atom is much the lighter. Reactants and products are each at their lowest found, and apart, from runs that aren't among those timed here. Atoms count as bonded within 1.22 times the sum of their covalent radii plus 0.1 Å, and hollows of different stacking aren't told apart.", "search": "The learned potential PET-MAD began 32 scans, and refined the lowest, which it also tried at 24 other places. Another learned potential climbed from 32 copies of the lowest tops. DFT tried 2 of the lowest paths, and a lower one may exist. Moves between sites and conformers are taken to be faster than the step. One calculator jumped between all these structures, which is the likely cause of any warning on its trajectory's energy.", "known_errors": ["Against 15 barriers of small molecules on Ru, Rh, Ir and NiAl, derived from measurements (three are those of functionals that match molecular beams, one of them RPBE), the mean absolute error was 0.41 eV (46% of the mean size) in rev-vdW-DF2, 0.50 (55%) in r²SCAN+rVV10, 0.35 (39%) in optB88-vdW and 0.16 (18%) in RPBE. On average rev-vdW-DF2 put the 7 from the gas 0.56 eV (77%) too low, the 5 splittings on the surface 0.29 eV (31%) too low and the 3 recombinations 0.28 eV (22%) too high. In rev-vdW-DF2, 29 differences between them of over 0.2 eV (0.87 on average) were 58% off, and 86% had the right sign. So rev-vdW-DF2 missed our pass mark (0.2 eV and 25%, with differences under 50% off and 85% right in sign). RPBE met it. Trends between faces are barely tested. No measured case had a halogen, a precursor or a large ligand, or was on Mo or a silicide.", "In all 26 whole reactions that were checked against tabulated enthalpies (of metal halides, carbonyls and RuO₄), all four methods put the way from the gaseous precursor to the film too far uphill, by a mean 1.6 to 1.9 eV a molecule (47% to 57% of the mean size). Their spread doesn't show this error, and how it's shared among the steps is unknown.", "A random 162 steps were searched again on PET-MAD alone, about three times as hard and from another seed. In rev-vdW-DF2 its top was over 0.1 eV lower (about 14% of a typical barrier) in 24, and that much higher in 11. Only 10 of the lower ones were converged saddles that lead to the products, and those were at most 0.5 eV lower.", "As a test of the program alone, VASP made r²SCAN+rVV10 single points on the same structures for 1099 steps of smaller fragments without spin. Its barriers differed from our DFT code's by a mean 0.004 eV (0.6% of their mean size), and by at most 0.03."], "outcome": "The top is a saddle that was converged on DFT's forces, with a negative curvature along its mode. DFT relaxations from its two sides gave the structures before and after it. Those could stop at 0.05 eV/Å, so either may be a shelf and no true minimum.", "top_above_the_reactants_eV": {"rev-vdW-DF2": 0.33, "r²SCAN+rVV10": 0.52, "optB88-vdW": 0.26, "RPBE": -0.12, "range": "0.64 eV, 208% of their mean size (0.26 eV without RPBE)"}, "reaction_energy_eV": {"rev-vdW-DF2": 0.42, "r²SCAN+rVV10": 0.88, "optB88-vdW": 0.35, "RPBE": 0.05, "range": "0.83 eV, 195% of their mean size (0.53 eV without RPBE)", "signs": "agree"}, "rates": {"about": "By transition-state theory, at kT/h over the highest in free energy of the top and the two sides, with no tunnelling, diffusion or count of equivalent paths. Where two fragments meet, a constant is per site, and is to be multiplied by both coverages. The adsorbate's atoms vibrate harmonically on a rigid slab, with imaginary modes and those under 50 cm⁻¹ raised to that, which understates the entropy of what is loosely bound.", "°C": [200, 300, 400], "forward": {"rev-vdW-DF2_zero_point_change_to_the_top_eV": -0.02, "rev-vdW-DF2_prefactor_over_the_top_at_300_°C_per_s": "3.0e+14", "log10_rate_constant_per_s": {"rev-vdW-DF2": [9.5, 10.4, 11.0], "r²SCAN+rVV10": [4.6, 6.3, 7.6], "optB88-vdW": [10.3, 11.1, 11.6], "RPBE": [13.0, 13.1, 13.1], "range": [8.4, 6.8, 5.5], "range_without_RPBE": [5.7, 4.8, 4.0]}}, "backward": {"rev-vdW-DF2_zero_point_change_to_the_top_eV": 0.01, "rev-vdW-DF2_prefactor_over_the_top_at_300_°C_per_s": "4.6e+13", "log10_rate_constant_per_s": {"rev-vdW-DF2": [13.0, 13.1, 13.1], "r²SCAN+rVV10": [13.0, 13.1, 13.1], "optB88-vdW": [13.0, 13.1, 13.1], "RPBE": [12.5, 12.5, 12.5], "range": [0.5, 0.6, 0.6], "range_without_RPBE": [0.0, 0.0, 0.0]}}}, "in_rev-vdW-DF2": {"apart": {"Ru(acac)(CO)*": "Ru to 2 Al; O to 1 Al (×3)", "Ru(CO)*": "Ru to 4 Al and 1 Ru", "acac*": "O to 1 Al (×2); C to 1 Al (×2)"}, "along_the_path": {"before": {"eV_against_the_top_on_the_structures_mesh": -0.27, "parting_Ru1–C8_Å": 2.32, "bonded": "Ru to 4 Al and 1 Ru; O to 1 Al (×2)"}, "top": {"eV_against_the_top_on_the_structures_mesh": 0.0, "parting_Ru1–C8_Å": 3.29, "bonded": "Ru to 4 Al and 1 Ru; O to 1 Al (×2)"}, "after": {"eV_against_the_top_on_the_structures_mesh": -0.05, "parting_Ru1–C8_Å": 3.98, "bonded": "Ru to 4 Al and 1 Ru; O to 1 Al (×2)"}}, "at_the_top": {"bonds_to_the_slab_Å": {"Ru1–Al(s)": [2.47, 2.47, 2.54, 2.54], "Ru1–Ru(s)": [2.99], "O7–Al(s)": [1.83], "O15–Al(s)": [1.83]}, "own_bonds_Å": {"C2–C6": 1.5, "C6–O7": 1.29, "C6–C8": 1.41, "C8–C10": 1.41, "C10–C11": 1.5, "C10–O15": 1.29, "Ru1–C16": 1.88, "C16–O17": 1.17}, "bader_charge_e": -2.94, "bader_charges_e": {"Ru1": -1.49, "C2": 0.01, "C6": 0.74, "O7": -1.35, "C8": -0.05, "C10": 0.74, "C11": 0.01, "O15": -1.35, "C16": 0.77, "O17": -1.14}, "work_function_eV": {"clean": 3.39, "with_it": 3.81}, "d_band_centre_of_the_bonded_atoms_when_clean_eV": -1.23, "largest_move_of_a_slab_atom_Å": 0.21, "wavenumbers_cm-1": "28i 26 48 54 70 91 112 120 128 128 140 155 174 182 269 301 359 366 381 417 482 489 515 601 624 794 914 933 987 1001 1008 1013 1188 1240 1336 1338 1363 1401 1406 1411 1431 1465 1507 1886 2915 2917 2969 2970 3047 3048 3113", "structure_Å": "Ru1 0.00 0.00 1.57; C2 0.25 -3.76 3.58; H3 -0.49 -4.09 2.83; H4 -0.21 -3.02 4.24; H5 0.52 -4.66 4.17; C6 1.47 -3.25 2.89; O7 1.99 -4.04 2.01; C8 2.01 -2.00 3.25; H9 1.46 -1.45 4.02; C10 3.26 -1.47 2.89; C11 3.78 -0.25 3.59; H12 4.68 -0.52 4.17; H13 4.11 0.49 2.83; H14 3.04 0.21 4.25; O15 4.05 -1.99 2.01; C16 -0.56 0.51 3.30; O17 -0.97 0.88 4.33; Ru(s) -0.03 0.03 -1.41; Al(s) -2.03 0.05 0.17; Al(s) 2.03 0.05 0.04; Al(s) -0.05 -2.02 0.04; Al(s) -0.05 2.04 0.17; Al(s) 2.08 -4.18 0.18; Al(s) 4.18 -2.08 0.18"}}, "notes": ["Whatever has over nine atoms other than H is in a wider cell than the rest. Each energy is taken against its own cell's clean slab.", "In rev-vdW-DF2, r²SCAN+rVV10, optB88-vdW, RPBE the top lies below the reactants or the products, so the barrier is only the rise to the higher of those."], "run_times": ["a search for a fragment's poses with the learned potential PET-MAD (143 atoms): 1,978 s on 16 vCPUs (AMD EPYC).", "a search for a step's saddles with the learned potential PET-MAD (143 atoms): 2,871 s on 16 vCPUs (AMD EPYC).", "rev-vdW-DF2 search for a saddle and its ends in our DFT code, with the learned potential PET-MAD choosing the steps, 2 runs (143 atoms): 409 to 844 s each on 16 vCPUs (AMD EPYC).", "rev-vdW-DF2 relaxation of a slab in our DFT code (126 atoms): 84 s on 16 vCPUs (AMD EPYC).", "rev-vdW-DF2 single point on a slab in our DFT code, with a search for lower electronic states, 3 runs (126 to 143 atoms): 52 to 562 s each on 16 vCPUs (AMD EPYC, Intel Xeon).", "r²SCAN+rVV10 single point on a slab in our DFT code, with a search for lower electronic states, 2 runs (126 to 143 atoms): 263 to 325 s each on 16 vCPUs (AMD EPYC).", "optB88-vdW single point on a slab in our DFT code, with a search for lower electronic states, 2 runs (126 to 143 atoms): 91 to 144 s each on 16 vCPUs (AMD EPYC).", "RPBE single point on a slab in our DFT code, with a search for lower electronic states, 2 runs (126 to 143 atoms): 63 to 108 s each on 16 vCPUs (AMD EPYC).", "searches for saddles and their ends with a learned potential, and not DFT (143 atoms): 32 s on one shared H100.", "rev-vdW-DF2 force constants of an adsorbate by finite differences in our DFT code, 3 runs (143 atoms): 1,120 to 1,310 s each on 16 vCPUs (AMD EPYC)."]}